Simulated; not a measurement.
{"formula": "SrCaMnS3", "space_group": "Pnma", "property": "Bader charges", "method": {"name": "r²SCAN, with Bader's analysis of the density", "program": "our DFT code", "known_error": "In our tests on over 100 crystals, our DFT code's and VASP's mean charges of an element differed by 0.01 e in the median, and by about 0.3 e at most, in perchlorates, where our DFT code's match a calculation with all the electrons."}, "notes": ["Sites are numbered by element in the order of the structure's list, and are given only where an element's atoms differ by 0.05 e or more.", "A Bader charge is not an oxidation state: in a salt it's usually smaller, and in an alloy it also counts how the atoms share the space.", "Our own script averages the atoms' charges, and gives any maximum of the density on a bond between two like atoms of a non-metal or metalloid to those atoms.", "The remaining notes are on the crystal's structure and ground state.", "r²SCAN can choose the wrong magnetic order, or give one to a crystal that really has none."], "caution": "The crystal's structure or ground state is in some doubt; see the notes after the results.", "structure": {"cell": {"a": 8.343, "b": 3.991, "c": 16.493}, "sites": [["Sr", "4c", 0.2309, 0.25, 0.0409], ["Ca", "4c", 0.0807, 0.25, 0.7801], ["Mn", "4c", 0.1196, 0.25, 0.3663], ["S", "4c", 0.0205, 0.25, 0.6002], ["S", "4c", 0.1799, 0.25, 0.2264], ["S", "4c", 0.3796, 0.25, 0.4211]], "relaxed_in": "r²SCAN", "starting_structure": "a calculated one from the Open Quantum Materials Database"}, "values": {"mean_charges_e": {"Sr": 1.54, "Ca": 1.55, "Mn": 1.13, "S": -1.4}, "charges_of_unlike_sites_e": {"S1": -1.36, "S2": -1.43, "S3": -1.42}, "mean_basin_volumes_Å3": {"Sr": 18.8, "Ca": 14.0, "Mn": 12.8, "S": 30.6}}, "ground_state": {"method": "r²SCAN", "program": "our DFT code", "energy_above_hull_meV_per_atom": 63, "magnetic_order": "antiferromagnetic"}, "notes_on_the_results": {"notes": ["The remaining notes are on the crystal's structure and ground state.", "Without a U, the gap in r²SCAN of a compound with moments on an open d shell can be several times too narrow."]}, "run_times": {"this_property": ["Our DFT code, r²SCAN single point with Bader charges (48 atoms, 48 k-points, spin-polarised): 1.7 min on 16 vCPUs (AMD EPYC)."]}}